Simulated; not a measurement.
{"guest": "Ge", "face": "MnP-type RhSi(011)", "about": "Ge in place of Si, from the face inwards. That bears on whether it gathers at the face of a growing film of RhSi, or is buried in it. The face was cut from the crystal with a = 5.57, b = 3.11, c = 6.39 Å, with Si outermost.", "method": "Plane-wave PAW DFT in VASP 6.6.1, with its usual datasets at 450 eV. rev-vdW-DF2 made the structures, from the proposals of the learned potential PET-MAD. RPBE, BEEF-vdW and r²SCAN+rVV10 are single points on those, with all lengths scaled to each one's own lattice. The face is an ideal one, in a small cell with no other defect, and energies are electronic unless they say otherwise. The slab is Rh32Si32, 9.8 Å thick with its lowest 20 atoms held, in a cell of 0.79 nm² by 23.6 Å. Its k-mesh is 3×3 for structures and 4×4 shifted for energies, which are extrapolated from a Gaussian smearing of 0.2 eV, and have a dipole correction. The slab's runs have no spin, and each state was tested for a magnet from one start in rev-vdW-DF2. Against rev-vdW-DF2's, lengths are +0.8% in RPBE, +0.5% in BEEF-vdW, -0.5% in r²SCAN+rVV10. The guest is counted from solid Ge, and the atom that it replaces from solid Si, which needn't be in equilibrium with this compound.", "search": "One Si atom was replaced in each of 4 of its planes. At each site, PET-MAD relaxed 32 starts up to 1.5 Å off the site, and DFT the lowest one or two that stayed within 2.4 Å of it and left the other atoms on theirs. Any structure in which whole planes of the film had slid was set aside, even if lower, since these values are for the unfaulted film. The guest may be lower between the atoms, on top of the face, or where a neighbour has filled the site, none of which is sought here, and nor is any barrier.", "known_errors": ["Our check against measurements, mostly quoted ones, had only lone atoms in pure metals, with no halogen and only two on a lattice site. It added the interstitials' zero-point energies. For the deepest H's energy against the enthalpy of solution in the bulk, in 14 cases (H), rev-vdW-DF2 was off by a mean 0.11 eV (24% of their mean size), and by 21% in the changes between them, which met our mark. The first figure is 42% in RPBE, 52% in BEEF-vdW and 23% in r²SCAN+rVV10. For the face's state against the deepest, beside the enthalpy of segregation, in 15 cases (C, S, Si and H), rev-vdW-DF2 was off by a mean 0.29 eV (23% of their mean size), and by 56% in the changes between them, which missed our mark. The first figure is 25% in RPBE, 25% in BEEF-vdW and 30% in r²SCAN+rVV10. Those on a lattice site were off by 0.70 eV (50%) and 0.75 eV (79%), against measurements that we had marked beforehand as weak.", "In random samples, the differences between a case's states and tops moved by a mean 0.01 eV (1% of their mean size) and at most 0.10 eV, in 174 cases, with two more k-points each way in rev-vdW-DF2. Lone atoms' formation energies then moved by a mean 0.01 eV (1% of their mean size) and at most 0.14 eV, in 171 cases. The Bader charges' grid wasn't tested.", "Our DFT code, a second code with its own datasets, differed on the energies between states and tops by a mean 0.02 eV (1% of their mean size) and at most 0.14 eV, in 122 cases, and in r²SCAN+rVV10 by a mean 0.02 eV (1% of their mean size) and at most 0.15 eV, in 122 cases. It didn't repeat the formation energies.", "On lattice sites, a larger slab moved those differences in rev-vdW-DF2 by a mean 0.11 eV (13% of their mean size) and at most 0.53 eV, in 18 cases, and the formation energies by a mean 0.09 eV (5% of their mean size) and at most 0.59 eV, in 20 cases.", "Between the atoms, a larger slab moved those differences in rev-vdW-DF2 by a mean 0.08 eV (4% of their mean size) and at most 0.37 eV, in 9 cases, and the formation energies by a mean 0.05 eV (4% of their mean size) and at most 0.20 eV, in 9 cases.", "With three times the starts, on the same potential, 1 of 119 states and 1 of 15 tops were new or over 0.05 eV lower."], "sites": [{"site_under_the_outermost_atoms_Å": 0.0, "the_guest_lies": "in the site", "formation_energy_eV": {"rev-vdW-DF2": 0.16, "RPBE": 0.21, "BEEF-vdW": 0.13, "r²SCAN+rVV10": 0.21, "range": "0.08 eV, 45% of their mean size", "signs": "agree"}, "energy_over_that_at_4.2_Å_eV": {"rev-vdW-DF2": -0.47, "RPBE": -0.47, "BEEF-vdW": -0.53, "r²SCAN+rVV10": -0.43, "range": "0.10 eV, 21% of their mean size", "signs": "agree"}, "in_rev-vdW-DF2": {"move_off_the_site_Å": 0.23, "height_over_the_clean_face's_outermost_atoms_Å": 0.22, "nearest_neighbours_Å": {"Rh": [2.47, 2.47, 2.48, 2.5], "Si": [2.62]}, "bader_charge_e": 0.34, "largest_move_of_a_film_atom_Å": 0.05, "it_and_its_neighbours_Å": "Ge 0.00 0.00 0.22; Rh -2.30 0.47 -0.54; Rh 2.30 0.49 -0.54; Rh 1.04 -2.02 -0.79; Rh -0.15 2.28 -0.78; Si -1.30 -1.62 -1.37"}}, {"site_under_the_outermost_atoms_Å": 1.4, "the_guest_lies": "in the site", "formation_energy_eV": {"rev-vdW-DF2": 0.59, "RPBE": 0.65, "BEEF-vdW": 0.62, "r²SCAN+rVV10": 0.61, "range": "0.06 eV, 10% of their mean size", "signs": "agree"}, "energy_over_that_at_4.2_Å_eV": {"rev-vdW-DF2": -0.04, "RPBE": -0.03, "BEEF-vdW": -0.04, "r²SCAN+rVV10": -0.03, "range": "0.01 eV, of values near zero", "signs": "too near zero to tell"}, "in_rev-vdW-DF2": {"move_off_the_site_Å": 0.06, "height_over_the_clean_face's_outermost_atoms_Å": -1.37, "nearest_neighbours_Å": {"Rh": [2.43, 2.46, 2.49, 2.51, 2.53, 2.6], "Si": [2.56, 2.88]}, "bader_charge_e": 0.34, "largest_move_of_a_film_atom_Å": 0.11, "it_and_its_neighbours_Å": "Ge 0.00 0.00 -1.37; Rh -2.31 -0.46 -0.74; Rh 0.16 -2.27 -0.45; Rh 2.37 -0.35 -0.69; Rh -0.97 2.15 -0.50; Rh 1.10 0.57 -3.57; Si 1.32 1.69 0.03; Rh -1.07 -1.30 -3.35; Si 0.12 2.62 -2.55"}}, {"site_under_the_outermost_atoms_Å": 2.6, "the_guest_lies": "in the site", "formation_energy_eV": {"rev-vdW-DF2": 0.68, "RPBE": 0.72, "BEEF-vdW": 0.7, "r²SCAN+rVV10": 0.7, "range": "0.04 eV, 6% of their mean size", "signs": "agree"}, "energy_over_that_at_4.2_Å_eV": {"rev-vdW-DF2": 0.05, "RPBE": 0.04, "BEEF-vdW": 0.04, "r²SCAN+rVV10": 0.06, "range": "0.02 eV, of values near zero", "signs": "agree"}, "in_rev-vdW-DF2": {"move_off_the_site_Å": 0.06, "height_over_the_clean_face's_outermost_atoms_Å": -2.49, "nearest_neighbours_Å": {"Rh": [2.44, 2.49, 2.49, 2.51, 2.54, 2.54], "Si": [2.72, 2.87]}, "bader_charge_e": 0.49, "largest_move_of_a_film_atom_Å": 0.18, "it_and_its_neighbours_Å": "Ge 0.00 0.00 -2.49; Rh 0.28 1.15 -0.36; Rh 0.11 -2.35 -3.30; Rh -0.98 2.13 -3.36; Rh -0.98 -1.37 -0.62; Rh 2.28 -0.48 -3.51; Rh -2.27 -0.43 -3.56; Si 1.29 1.64 -4.23; Si 2.52 0.73 -1.34"}}, {"site_under_the_outermost_atoms_Å": 4.2, "the_guest_lies": "in the site", "formation_energy_eV": {"rev-vdW-DF2": 0.63, "RPBE": 0.68, "BEEF-vdW": 0.66, "r²SCAN+rVV10": 0.64, "range": "0.05 eV, 8% of their mean size", "signs": "agree"}, "in_rev-vdW-DF2": {"move_off_the_site_Å": 0.03, "height_over_the_clean_face's_outermost_atoms_Å": -4.22, "nearest_neighbours_Å": {"Rh": [2.46, 2.47, 2.47, 2.5, 2.51, 2.55], "Si": [2.7, 2.73]}, "bader_charge_e": 0.41, "largest_move_of_a_film_atom_Å": 0.08, "it_and_its_neighbours_Å": "Ge 0.00 0.00 -4.22; Rh -0.11 2.35 -3.49; Rh 0.98 -2.14 -3.47; Rh -0.11 -1.28 -6.33; Rh -2.28 0.46 -3.29; Rh 2.29 0.42 -3.27; Rh 1.18 1.27 -6.10; Si -1.28 -1.66 -2.52; Si -2.35 -0.82 -5.34"}}], "run_times": ["rev-vdW-DF2 single points on a crystal at several volumes in VASP, 3 runs (2 to 8 atoms): 395 to 872 s each on 16 vCPUs (AMD EPYC).", "RPBE single points on a crystal at several volumes in VASP, 3 runs (2 to 8 atoms): 23 to 295 s each on 16 vCPUs (AMD EPYC).", "BEEF-vdW single points on a crystal at several volumes in VASP, 3 runs (2 to 8 atoms): 395 to 846 s each on 16 vCPUs (AMD EPYC).", "r²SCAN+rVV10 single points on a crystal at several volumes in VASP, 3 runs (2 to 8 atoms): 207 to 819 s each on 16 vCPUs (AMD EPYC).", "a search with the learned potential PET-MAD, 5 runs (64 atoms): 43 to 83 s each on 16 vCPUs (AMD EPYC).", "rev-vdW-DF2 relaxation of a slab in VASP, with the learned potential PET-MAD choosing the steps, 6 runs (64 atoms): 889 to 1,225 s each on 16 vCPUs (AMD EPYC, Intel Xeon).", "rev-vdW-DF2 single point on a slab in VASP, with Bader's charges by critic2, 5 runs (64 atoms): 550 to 1,027 s each on 16 vCPUs (AMD EPYC).", "RPBE, BEEF-vdW and r²SCAN+rVV10 single points on a slab in VASP, 5 runs (64 atoms): 2,163 to 5,682 s each on 16 vCPUs (AMD EPYC, Intel Xeon).", "rev-vdW-DF2 test for spin in VASP, 5 runs (64 atoms): 1,634 to 3,317 s each on 16 vCPUs (AMD EPYC)."]}